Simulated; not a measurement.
{"formula": "SrNb2O3(PO4)2", "space_group": "R-3m", "property": "Seebeck coefficient against doping and temperature", "of": {"carriers": "holes"}, "method": {"name": "Boltzmann equation at a constant relaxation time, on HSE06's bands with spin–orbit coupling, as our own script fitted them to its levels and r²SCAN's", "program": "The DFT code and BoltzTraP2 26.3.1", "known_error": "In our only tests with gaps over 1 eV in r²SCAN, on three oxides and TiCoSb, whose gaps reach 2.2 eV, it fell short of all 14 measured coefficients, typically by a third. Our checks add no k-points between the lines that a note describes, so a value can occasionally be off by several times what they show, above all where many bands cross near an edge, as in a supercell."}, "notes": ["Each mass is that of one parabolic band with as many holes and the same conductivity or Seebeck coefficient.", "The values without an axis are for grains of all orientations side by side.", "While one sign of carrier conducts, the coefficient depends on how the relaxation time changes with energy, and not on its length. The second set of values has scattering in proportion to the density of states, which in doped crystals missed measurements by more, nearly always falling short, and sometimes had the wrong sign.", "Doping only moves the Fermi level in the static crystal's bands, which is crude at 10²¹ per cm³. Phonon drag and polarons are left out, and whether the crystal can be so doped or so heated isn't calculated.", "The remaining notes are on the crystal's structure and ground state.", "The gap in r²SCAN is typically 20 to 30% too narrow, by our tests."], "caution": "Some of these results are doubtful; see the notes after them.", "values": {"net_doping_per_cm3": [1e+18, 1e+19, 1e+20, 1e+21], "seebeck_coefficient_microvolt_per_K": {"300 K": [750, 552, 354, 155], "600 K": [791, 592, 393, 192], "900 K": [821, 623, 424, 225]}, "seebeck_coefficient_with_scattering_by_density_of_states_microvolt_per_K": {"300 K": [682, 484, 292, 126], "600 K": [775, 577, 379, 187], "900 K": [819, 621, 422, 227]}, "seebeck_coefficient_by_axis_microvolt_per_K": {"a": {"300 K": [748, 550, 351, 152], "600 K": [791, 592, 394, 193], "900 K": [825, 626, 428, 229]}, "c": {"300 K": [753, 555, 357, 160], "600 K": [790, 592, 393, 190], "900 K": [815, 617, 418, 217]}}, "conductivity_over_relaxation_time_1e18_per_ohm_m_s": {"300 K": [0.011, 0.11, 1.1, 10], "600 K": [0.0075, 0.075, 0.75, 6.8], "900 K": [0.0056, 0.056, 0.56, 5.2]}, "conductivity_over_relaxation_time_by_axis_1e18_per_ohm_m_s": {"a": {"300 K": [0.011, 0.11, 1.0, 9.6], "600 K": [0.0071, 0.071, 0.7, 6.4], "900 K": [0.0053, 0.053, 0.53, 4.9]}, "c": {"300 K": [0.012, 0.12, 1.2, 11], "600 K": [0.0084, 0.084, 0.84, 7.7], "900 K": [0.0062, 0.062, 0.62, 5.7]}}, "fermi_level_below_the_valence_band_top_eV": {"300 K": [-0.15, -0.1, -0.03, 0.04], "600 K": [-0.38, -0.26, -0.14, -0.01], "900 K": [-0.61, -0.43, -0.25, -0.06]}, "conductivity_mass_in_electron_masses": {"300 K": [2.5, 2.5, 2.6, 2.8], "600 K": [3.7, 3.7, 3.8, 4.1], "900 K": [5.0, 5.0, 5.0, 5.4]}, "seebeck_mass_in_electron_masses": {"300 K": [7.3, 7.3, 7.2, 6.4], "600 K": [5.0, 5.0, 4.9, 4.5], "900 K": [4.2, 4.2, 4.2, 4.0]}, "highest_power_factor_over_relaxation_time_1e10_W_per_m_K2_s": {"300 K": 25, "600 K": 25, "900 K": 26}, "doping_at_that_power_factor_per_cm3": {"300 K": 7e+20, "600 K": 1e+21, "900 K": 1e+21}, "seebeck_coefficient_at_that_power_factor_microvolt_per_K": {"300 K": 185, "600 K": 196, "900 K": 225}, "gap_of_these_bands_eV": 3.36}, "structure": {"cell": {"a": 5.273, "c": 27.755}, "sites": [["Sr", "3a", 0, 0, 0], ["Nb", "6c", 0, 0, 0.127], ["P", "6c", 0, 0, 0.3934], ["O", "6c", 0, 0, 0.3394], ["O", "9d", 0.5, 0, 0.5], ["O", "18h", 0.1591, 0.8409, 0.5868]], "relaxed_in": "r²SCAN", "starting_structure": "a calculated one, made by putting other elements into a structure from the Materials Project or the Crystallography Open Database and relaxing it with the learned potential PET-OMat"}, "ground_state": {"method": "r²SCAN", "program": "dft", "energy_above_hull_meV_per_atom": 32, "magnetic_order": "none"}, "notes_on_the_results": {"notes": ["The bands are r²SCAN's, corrected by a fit to HSE06's own levels at 35 k-points. Near the edges the fit misses a point that is left out of it by about 3 meV, on average.", "The bands have a gap of 3.36 eV, against a gap of 2.36 eV in r²SCAN with spin–orbit coupling.", "Within 0.3 eV of their top, the valence bands have maxima at Γ (one valley), at Γ (one valley, 0.02 eV lower) and at Γ (one valley, 0.22 eV lower).", "The sums count the calculated bands' states within 1.2 eV of the band edges, with BoltzTraP2's limit on the Fermi function's argument (fd._FD_XMAX) set to 60. For the second set, our script finds the mean squared velocity at each energy in bins of 0.005 meV, on up to eight randomly shifted k-meshes.", "BoltzTraP2 interpolated the bands from 262 k-points that symmetry leaves distinct, and misses further points near the edges by about 1 meV. The crystal's lattice planes lie up to 9.3 Å apart, so each k-point near a band edge was put on a line of 16 across the zone, at right angles to those planes. As a check, the sums were repeated with lines of half as many, and with a Fourier series that is smoother from one line to the next, each time with other random shifts. That changes the given tables of Seebeck coefficients and conductivities by 1% or less, with a coefficient's size taken as at least 86 μV/K and at most 500.", "The highest power factor is sought among the dopings of 10¹⁷ to 10²¹ per cm³ that give the coefficient the carriers' own sign, and leave the Fermi level within 0.5 eV of the gap. At 900 K it is still rising at one of those limits."]}, "run_times": {"this_property": ["r²SCAN+SOC single point with band energies, 4 runs (16 atoms, 49 k-points): from 9 s (bands at 4 k-points) to 81 s (bands at 125 k-points) on 16 vCPUs (Intel Xeon), summing to 1.9 min.", "Gaussian-process model of a hybrid's correction to the bands, 3 runs: 1 s each on 4 vCPUs (AMD EPYC), summing to 3 s.", "HSE06+SOC single point with band energies, 2 runs (16 atoms, 25 k-points, light settings): 2.9 min (bands at 12 k-points) and 4.1 min (bands at 18 k-points) on 16 vCPUs (Intel Xeon).", "r²SCAN+SOC single point with band energies, 2 runs (16 atoms, 49 k-points): 41 s (bands at 71 k-points) and 45 s (bands at 72 k-points) on 16 vCPUs (Intel Xeon).", "BoltzTraP2, band interpolation and Boltzmann transport, 3 runs (16 atoms, 12 bands): from 19 s to 27 s (both of those: 262 irreducible k-points) on 4 vCPUs (AMD EPYC), summing to 71 s.", "BoltzTraP2, band interpolation and search for valleys (16 atoms, 12 bands, 125 irreducible k-points): 4 s on 4 vCPUs (AMD EPYC).", "Together these used 2.8 vCPU-hours."]}}